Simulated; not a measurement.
{"formula": "Ba2NiRhO6", "space_group": "Fm-3m", "property": "magnetic ground state among collinear orders", "method": {"name": "r²SCAN+U (U = 2.4 eV on Ni)", "program": "dft", "known_error": "On oxides and halides with a U in our tests, it told rightly whether a magnet has a net moment or is an antiferromagnet in 158 of 184, missed measured ordered moments by 0.3 μB on average, and gave an order to 10 of 11 that really have none. Its competing phases and elements may have used one too. Put on one zero, their energies agreed within 0.13 meV per atom in nine of ten, but about one magnetic run in fifty ended in another state."}, "notes": ["The moments are spins alone, and a site's is that within a sphere whose radius is about 0.4 of its atom's shortest bond. That holds only a third to three quarters of a 4d or 5d ion's spin."], "caution": "Some of these results are doubtful; see the notes after them.", "values": {"magnetic_order": "antiferromagnetic", "kind_of_order_is_decided_in_this_method": true, "net_moment_μB_per_formula_unit": 0.0, "site_moments_μB": {"Ni": [1.71, -1.71], "Rh": [1.23, -1.23], "O": [0.24, -0.24, 0.2, -0.2]}, "list_of_orders": [{"order": "the ground state's order (spins opposed in 1/6 of the Ni–Rh pairs at 4.01 Å and 1/3 of the Ni–Ni pairs at 5.68 Å)", "energy_meV_per_magnetic_atom": -1.3}, {"order": "parallel spins", "energy_meV_per_magnetic_atom": 0}, {"order": "spins opposed in half of the Ni–Rh pairs at 4.01 Å and half of the Ni–Ni pairs at 5.68 Å", "energy_meV_per_magnetic_atom": 10.7}, {"order": "Ni opposed to Rh (spins opposed in all of the Ni–Rh pairs at 4.01 Å and none of the Ni–Ni pairs at 5.68 Å)", "energy_meV_per_magnetic_atom": 91}]}, "structure": {"cell": {"a": 8.026}, "sites": [["Ba", "8c", 0.25, 0.25, 0.25], ["Ni", "4a", 0, 0, 0], ["Rh", "4b", 0.5, 0.5, 0.5], ["O", "24e", 0.2581, 0, 0]], "relaxed_in": "r²SCAN+U (U = 2.4 eV on Ni)", "starting_structure": "a calculated one from the Alexandria database"}, "ground_state": {"method": "r²SCAN+U", "program": "dft", "energy_above_hull_meV_per_atom": 19}, "notes_on_the_results": {"notes": ["By their coarse meshes of k-points, the list's energies can be several meV off.", "Spins are opposed in 1/6 of the Ni–Rh pairs at 4.01 Å and in 1/3 of the Ni–Ni pairs at 5.68 Å. The spins form (100) layers 4.0 Å apart, two up and two down. The pairs that O bridges at over 140° are Ni–O–Rh at 4.01 Å (180°), 1/6 opposed.", "This is the lowest state found from nine collinear starts. The list's distances and energies, per Ni or Rh atom, are from rougher runs with fewer k-points, on the structure relaxed from parallel spins. With the two compared states relaxed and with the full k-points, this state lies 1.8 meV per Ni or Rh atom below parallel spins. The list leaves out further states, from +11.1 up.", "In its magnetic order, a distortion shifts atoms by up to 0.01 Å, which is averaged out in the structure that is given. Before that averaging, Ni has 6 O (1 at 2.06, 4 at 2.07 and 1 at 2.09 Å).", "The crystal has moments on Rh, which has no U, and in our tests on such compounds the gap in r²SCAN+U was typically a third of HSE06's.", "The ground state leaves out spin–orbit coupling, which is strong on Rh, and can change or remove the moments, and with them the order and any gap."]}}